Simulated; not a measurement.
{"formula": "Na3PuBr6", "space_group": "R3", "property": "relaxed structure and formation energy", "method": {"name": "r²SCAN+rVV10", "program": "dft", "known_error": "On compounds of Pa to Cm in our tests, with or without rVV10, it missed over 50 measured formation enthalpies by 0.07 to 0.08 eV per atom and 147 volumes by 2.2% on average."}, "notes": ["A learned potential took the relaxation's first steps, and DFT finished it. No distortion of lower symmetry was looked for, except any that an order of spins or orbitals brings, so the crystal may be unstable against one.", "The values with spin–orbit coupling rest on a further run, with no atom moved and the spins started along c. All the others leave it out. With Pa to Cm we haven't tested the coupling's effect on the formation energy against measurement, and it can differ much between functionals and between programs.", "The hull is built from a list of measured and predicted phases of these elements, in the same method. Most of those were relaxed by a learned potential and then loosely by DFT, which in a few left the potential's cell as it was.", "In our tests the cohesive energies of Th to Cm missed by up to 1 eV per atom.", "The density takes Pu's mass number as 244.", "A label such as Na1 counts that element's sites, in the structure's order.", "The formation energy is relative to bcc Na, distorted δ-Pu (not its usual form, antiferromagnetic in r²SCAN+rVV10, unlike the real metal) and solid Br₂.", "Our list of phases has no other structure of this formula, so none was compared.", "A partly filled 5f shell has several states in r²SCAN, and a calculation can end in one that is up to 0.1 eV per atom above the lowest, with another gap and another ranking of the magnetic orders.", "The moments on plutonium are the spins alone, without the orbital moment, which opposes the spin and is usually as large or larger. The real moments on plutonium, and their order, may be quite different, or they may vanish. With five 5f electrons plutonium's real moment is about 1 μB at most, and with six it is zero, so a larger spin here doesn't mean a larger real moment.", "Plutonium has no stable isotope, so this crystal is radioactive.", "With spin–orbit coupling a gap in r²SCAN+rVV10 is usually too narrow, so it needn't be nearer the real one than the gap without.", "r²SCAN+rVV10 can choose the wrong magnetic order, or give one to a crystal that really has none."], "caution": "Some of these results are doubtful; see the notes after them.", "values": {"formation_energy_eV_per_atom": -1.831, "energy_above_hull_meV_per_atom": 24, "cohesive_energy_eV_per_atom": 3.43, "band_gap_eV": 1.11, "gap_is_direct": true, "least_direct_gap_eV": 1.11, "density_g_per_cm3": 4.28, "volume_Å3_per_atom": 30.77, "magnetic_order": "ferromagnetic", "kind_of_order_is_decided_in_this_method": false, "net_moment_μB_per_formula_unit": 5.0, "formation_energy_with_spin_orbit_eV_per_atom": -1.817, "band_gap_with_spin_orbit_eV": 0.95, "dimensions_of_bonding": 3, "is_polar": true, "nearest_neighbours_Å": {"Pu–Br": 2.87, "Na–Br": 2.89}, "neighbours": {"Na1": "6 Br (3 at 2.89 and 3 at 2.99 Å) [NaBr₆ octahedron, angles 83 to 98°]", "Na2": "6 Br (3 at 2.90 and 3 at 3.01 Å) [NaBr₆ octahedron, angles 83 to 99°]", "Na3": "6 Br (3 at 2.89 and 3 at 3.03 Å) [NaBr₆ octahedron, angles 80 to 102°]", "Pu": "6 Br (3 at 2.87 and 3 at 2.89 Å) [PuBr₆ octahedron, angles 85 to 95°]", "Br1": "1 Pu at 2.87 Å and 3 Na (1 at 2.89, 1 at 2.99 and 1 at 3.01 Å)", "Br2": "1 Pu at 2.89 Å and 3 Na (1 at 2.89, 1 at 2.90 and 1 at 3.03 Å)"}, "shortest_distances_of_other_pairs_Å": {"Na–Pu": 3.85, "Na–Na": 3.87}, "lowest_mixture_of_other_formulas": [{"formula": "NaBr", "space_group": "Fm-3m", "share_of_atoms": 0.6, "formation_energy_eV_per_atom": -1.8, "structure_is_from": "the Materials Project"}, {"formula": "PuBr3", "space_group": "C2/m", "share_of_atoms": 0.4, "formation_energy_eV_per_atom": -1.936, "structure_is_from": "the Materials Project"}], "energy_above_that_mixture_meV_per_atom": 24}, "structure": {"cell": {"a": 7.309, "c": 19.954}, "sites": [["Na", "3a", 0, 0, 0], ["Na", "3a", 0, 0, 0.1939], ["Na", "3a", 0, 0, 0.4942], ["Pu", "3a", 0, 0, 0.6873], ["Br", "9b", 0.0271, 0.3465, 0.7629], ["Br", "9b", 0.0253, 0.6643, 0.2627]], "relaxed_in": "r²SCAN+rVV10", "before_relaxation": {"source": "a calculated one from the Alexandria database", "space_group": "R3", "cell": {"a": 7.456, "c": 20.482}, "sites": [["Na", "3a", 0, 0, 0], ["Na", "3a", 0, 0, 0.1959], ["Na", "3a", 0, 0, 0.4935], ["Pu", "3a", 0, 0, 0.688], ["Br", "9b", 0.0308, 0.3407, 0.7637], ["Br", "9b", 0.0331, 0.6668, 0.2647]]}}, "notes_on_the_results": {"notes": ["Through its 6 Br, Na1 shares a face with 1 Na, edges with 3 Pu, and corners with 9 Na (Na–Br–Na 122 to 134°). Through its 6 Br, Na2 shares a face with 1 Na, edges with 3 Na, and corners with 3 Na (Na–Br–Na 122°) and 6 Pu. Through its 6 Br, Na3 shares a face with 1 Pu, edges with 3 Na, and corners with 6 Na (Na–Br–Na 129 to 134°) and 3 Pu. Through its 6 Br, Pu shares a face with 1 Na, edges with 3 Na, and corners with 9 Na.", "The magnetic order is undecided, since the lowest states are too close to rank with confidence.", "A distortion to a lower symmetry shifts atoms by up to 0.02 Å, which is averaged out in the structure that is given. Before that averaging, Pu has 6 Br (2 at 2.86, 3 at 2.88 and 1 at 2.90 Å).", "The band gap is direct, at the zone-boundary point k = (0.5, 0, 0.5). Both edges of the gap belong to the majority spin. r²SCAN puts the filled 5f levels of plutonium too high and the empty ones too low, so the real gap may be much wider than r²SCAN's, as it was by 1.5 to 2 eV in our tests of three dioxides. Here k is in the reciprocal axes of the conventional cell."]}, "run_times": {"relaxation_and_ground_state": ["The learned potential PET-OMat, first guess at the structure, which DFT may not use (10 atoms): 9 s on 4 vCPUs (AMD EPYC).", "r²SCAN+rVV10 single point, 2 runs (10 atoms, spin-polarised): 55 s (4×4×4 k-mesh, light settings) and 2.2 min (3×3×3 k-mesh) on 4 vCPUs (Intel Xeon).", "r²SCAN+rVV10 single point, 9 runs (spin-polarised): from 20 s (20 atoms, 32 k-points, light settings) to 20 min (20 atoms, 75 k-points) on 16 vCPUs (Intel Xeon), summing to 51 min.", "r²SCAN+rVV10 relaxation, 2 runs (spin-polarised): 1.9 min (10 atoms, 4×4×4 k-mesh, 7 steps) and 11 min (20 atoms, 18 k-points, 8 steps) on 16 vCPUs.", "r²SCAN+rVV10 relaxation (20 atoms, 75 k-points, spin-polarised, 4 steps): 15 min on 32 vCPUs (Intel Xeon).", "r²SCAN+rVV10 relaxation, with its SCF unconverged (20 atoms, 75 k-points, spin-polarised): 9.6 min on 16 vCPUs (Intel Xeon).", "r²SCAN+rVV10 single point with band energies, 3 runs (10 atoms, spin-polarised): from 4.0 min (5×5×5 k-mesh, bands at 42 k-points) to 7.8 min (5×5×5 k-mesh, bands at 155 k-points) on 16 vCPUs, summing to 16 min.", "r²SCAN+rVV10+SOC single point with band energies, 2 runs (10 atoms, 3×3×3 k-mesh): 6.4 min (with a search for the band edges over many further k-points) and 7.3 min (bands at 17 k-points) on 16 vCPUs.", "Together these used 35 vCPU-hours."]}}